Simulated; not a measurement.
{"formula": "Cd4As2Br3", "space_group": "Pa-3", "property": "relaxed structure and ground state", "method": {"name": "optB88-vdW", "program": "VASP 6.6.1", "in_general": "The crystal is relaxed with density functional theory in VASP, a plane-wave PAW code, using optB88-vdW, a nonlocal van der Waals functional, with spin. DFT starts from a learned potential's guess (PET-MAD or PET-OMat) where that lies near the starting structure, and from the starting structure too where the guess goes far. A few collinear magnetic orders are tried wherever a moment survives, and the relaxation keeps the starting symmetry unless such an order lowers it. All this is at 0 K, for perfectly ordered crystals, without zero-point energy, spin–orbit coupling or a Hubbard U. VASP gives the energies, forces and stresses, and our own optimiser moves the atoms and the cell, with the stress corrected for the finite cutoff."}, "structure": {"cell": {"a": 12.778}, "sites": [["Cd", "8c", 0.2198, 0.2198, 0.2198], ["Cd", "24d", 0.0125, 0.749, 0.4746], ["As", "8c", 0.1026, 0.1026, 0.1026], ["As", "8c", 0.4452, 0.4452, 0.4452], ["Br", "24d", 0.0668, 0.7382, 0.6891]], "relaxed_in": "optB88-vdW", "starting_structure": "a measured one from the Crystallography Open Database", "before_relaxation": {"space_group": "Pa-3", "cell": {"a": 12.625}, "sites": [["Cd", "8c", 0.2197, 0.2197, 0.2197], ["Cd", "24d", 0.0124, 0.7491, 0.4737], ["As", "8c", 0.1024, 0.1024, 0.1024], ["As", "8c", 0.4452, 0.4452, 0.4452], ["Br", "24d", 0.0683, 0.738, 0.6875]]}}, "values": {"volume_Å3_per_atom": 28.97, "density_g_per_cm3": 5.34, "formation_energy_eV_per_atom": -0.516, "band_gap_eV": 0.91, "least_direct_gap_eV": 0.91, "magnetic_order": "none"}, "measured": ["Measured at 150 K: a = 12.625 Å (Kars et al., Acta Crystallographica E, 2014; COD 2239407). The relaxed volume is 3.7% larger. In the measured cell, the relaxed fractional coordinates put every atom within 0.03 Å of its measured place."], "notes_on_the_results": {"notes": ["Relaxed Cd₄As₂Br₃: space group Pa-3, 72 atoms in the primitive cell, 28.97 Å³ per atom, 5.34 g/cm³", "Neighbours: Cd1 has 1 As at 2.59 Å and 3 Br at 2.81 Å [CdAsBr₃, with angles of 89 and 126°]. Cd2 has 2 As at 2.58 and 2.59 Å and 2 Br at 2.83 and 3.03 Å [CdAs₂Br₂, with angles of 86 to 140°]. As1 has 4 Cd (3 at 2.58 and 1 at 2.59 Å). As2 has 1 As at 2.43 Å and 3 Cd at 2.59 Å. Br has 3 Cd (1 at 2.81, 1 at 2.83 and 1 at 3.03 Å). The shortest Cd–Cd distance is 3.89 Å.", "Formation energy: −0.516 eV per atom, from hcp Cd (space group P6_3/mmc), grey As (space group R-3m) and solid Br₂ (space group Cmce).", "Magnetism: no moments survive from a start with parallel spins.", "Band gap (optB88-vdW): 0.91 eV, direct, at Γ."]}, "run_times": {"this_calculation": ["The learned potential PET-MAD, first guess at the structure, which DFT may not use (72 atoms): 17 s on 4 vCPUs (AMD EPYC).", "VASP, optB88-vdW single point, 3 runs (72 atoms): from 13 min (4 k-points, spin-polarised, light settings) to 26 min (16 k-points) on 32 vCPUs, summing to 58 min.", "The learned potential PET-OMat, finite-difference Hessian to precondition DFT's relaxation (72 atoms): 12 s on 4 vCPUs (AMD EPYC).", "VASP, optB88-vdW relaxation (72 atoms, 2×2×2 k-mesh, 3 steps): 38 min on 32 vCPUs (AMD EPYC).", "VASP, optB88-vdW single point with band energies (72 atoms, 3×3×3 k-mesh, bands at 20 k-points): 74 min on 32 vCPUs (AMD EPYC).", "Together these used 91 vCPU-hours."]}}